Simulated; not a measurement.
{"material": "amorphous B₄₅C₃₇H₁₈ at 2.397 g/cm³", "nominal_atomic_percent": {"B": 45.0, "C": 37.0, "H": 18.0}, "how_its_cells_were_made": "Learned potentials (NEPs) cooled 6 melts of about 111 atoms (starting temperature 3600 to 3900 K) at 130 to 530 K/ps, at the stated density. Of several coolings of each, the amorphous one of lowest energy was annealed by the learned potential PET-MAD. The amorphous ones were 6 from NEP89. VASP, in r²SCAN+rVV10 without spin, then relaxed each glass's atoms at 0 K. Springs hindered gas molecules from forming while it was hot, and where there is Si they also hinder any O from bonding to C or H. The density is an input. So fast a quench leaves far more dangling bonds than a real film has, and the composition may really crystallise or unmix.", "cells": 6, "density": {"method": "It's an input.", "g_per_cm3": 2.4}, "pressure": {"method": "The static pressure at that density, in r²SCAN+rVV10 by our DFT code.", "known_error": "It was within 1.5 GPa of VASP's in 19 films. It depends on the quench, and isn't a prediction of a deposited film's stress.", "caution": "Some of these results are doubtful; see the notes after them.", "gpa": 10.8, "notes_on_the_results": {"caution": ["At this density the quenched network is strongly compressed, so the values below aren't those of a film that is free of stress."]}}, "thermal_conductivity": {"method": "Calculated by the harmonic theory of Allen and Feldman, in r²SCAN+rVV10 without spin, by our plane-wave PAW DFT code. That relaxed each cell's atoms again at its volume, to 0.003 eV/Å, and found its force constants by perturbation theory, at 500 eV and the k-point (¼, ¼, ¼). They were interpolated to 4×4×4 wavevectors, with the long-ranged forces of the Born charges. Those forces are left out in cells 1, 2 and 4, and the levels there are smeared by 0.05 eV. A mode's diffusivity sums its couplings to the others by the heat flux, and we gave that sum's delta function a Gaussian's standard deviation of 2.3 to 2.4 meV, which is four spacings of the lower half of the modes. The modes have Bose–Einstein statistics, and the structure is frozen at every temperature. Anharmonicity, the long free paths of sound waves, any electrons' heat and a film's interfaces are left out.", "known_error": "It failed its check, and can read far too low. For 17 films of silicon nitride, silicon and carbon at room temperature, it gave a median 0.7 of the measured value, and 0.4 to 1.0 for eight in ten. It told them apart no better than one constant does. Hydrogenated silicon came out at a third of the measured value, and a bulk diamond-like carbon at under a tenth. Three carbon films read 0.8 to 1.5 at room temperature, and 0.4 to 0.9 at 100 K.", "numerical_tests": "In tests on ten networks' cells, more k-points moved the value at 300 K by 1% or less, and the Born charges' forces by up to 3%. Twice the atoms raised silicon's by 11%. VASP's force constants, with our own sum, agreed within about 1% in one cell.", "cautions": ["Some of these results are doubtful; see the notes after them."], "at_300_k_w_per_m_k": 1.62, "its_standard_error_over_the_cells": 0.02, "by_cell_at_300_k_w_per_m_k": {"1": 1.57, "2": 1.62, "3": 1.56, "4": 1.67, "5": 1.67, "6": 1.66}, "thermal_diffusivity_at_300_k_mm2_per_s": 0.667, "by_temperature_w_per_m_k": {"100 K": 0.448, "150 K": 0.803, "200 K": 1.13, "250 K": 1.4, "300 K": 1.62, "400 K": 1.94, "500 K": 2.14, "600 K": 2.27}, "notes_on_the_results": {"cautions": ["In cells 1 and 5, halving or doubling the Gaussian changes the value at 300 K by 10 to 11%.", "In every cell, halving or doubling the Gaussian changes the value at 100 K by 22 to 34%.", "Cell 1: Its response to a field was very uneven, or off by over 10% by the program's estimate, so it was run again without the field."]}}, "minimum_thermal_conductivity": {"method": "Cahill and Pohl's formula, for comparison, with the speeds of sound from Voigt's averages of VASP's r²SCAN+rVV10 elastic constants. For those a learned potential proposed how the ions follow a strain.", "known_error": "For 17 films, the value at 300 K was a median 0.75 of the measured one, and 0.55 to 1.5 for eight in ten. It told them apart no better than one constant does.", "longitudinal_and_transverse_speeds_km_per_s": [12.7, 7.39], "at_300_k_w_per_m_k": 2.0, "at_high_temperature_w_per_m_k": 4.4}, "thermodynamics": {"method": "Our harmonic sums over the same r²SCAN+rVV10 modes of our DFT code, at constant volume.", "known_error": "They weren't checked against measurements. They leave out anharmonicity, expansion, the glass transition and the configurational entropy.", "heat_capacity_j_per_g_k": {"100 K": 0.15, "150 K": 0.347, "200 K": 0.573, "250 K": 0.801, "300 K": 1.02, "400 K": 1.38, "500 K": 1.64, "600 K": 1.84}, "vibrational_entropy_at_300_k_j_per_k_and_mole_of_atoms": 5.73, "zero_point_energy_mev_per_atom": 168.0}, "vibrations": {"method": "Our sums over the same harmonic r²SCAN+rVV10 modes and Allen–Feldman diffusivities of our DFT code, with the cells pooled. A participation ratio is 1 where all atoms share a mode's energy equally.", "known_error": "They weren't checked against measurements. In four cells of various glasses, VASP's wavenumbers agreed within about 5 cm⁻¹ (root mean square). So small a cell describes the lowest band poorly, and overstates a localised mode's participation ratio.", "columns": ["per cent of the modes", "their mean diffusivity in mm²/s", "per cent of the conductivity at 300 K", "their mean participation ratio at Γ", "per cent of the infrared intensity at Γ, by the Born charges of cells 3, 5 and 6"], "by_wavenumber_per_cm": {"0 to 200": [2.5, 2.021, 18.9, 0.27, 4.5], "200 to 400": [12.4, 0.865, 34.7, 0.42, 5.8], "400 to 600": [17.8, 0.621, 27.3, 0.43, 8.6], "600 to 800": [17.3, 0.442, 12.9, 0.42, 10.8], "800 to 1000": [15.9, 0.285, 4.6, 0.35, 15.7], "1000 to 1200": [16.3, 0.14, 1.4, 0.26, 22.7], "1200 to 1400": [9.2, 0.054, 0.2, 0.13, 14.5], "1400 to 1600": [2.2, 0.008, 0.0, 0.03, 7.4], "1600 to 1800": [0.3, 0.0, 0.0, 0.01, 0.5], "1800 to 2000": [0.1, 0.0, 0.0, 0.01, 0.5], "2000 to 2200": [0.5, 0.0, 0.0, 0.01, 0.3], "2200 to 2400": [0.2, 0.001, 0.0, 0.01, 0.4], "2400 to 2600": [0.3, 0.002, 0.0, 0.01, 3.5], "2600 to 2800": [0.7, 0.0, 0.0, 0.01, 1.9], "2800 to 3000": [1.1, 0.001, 0.0, 0.01, 1.6], "3000 to 3200": [2.6, 0.001, 0.0, 0.01, 1.1], "3200 to 3400": [0.4, 0.0, 0.0, 0.01, 0.1]}}, "dielectric_response": {"method": "Perturbation theory in r²SCAN+rVV10 by our DFT code, on a shifted 2×2×2 mesh, with the ions' part from the harmonic modes at Γ. One soft mode can dominate that part in a cell, so these are medians over cells 3, 5 and 6.", "known_error": "These weren't checked against measurements, and defect levels in a quenched cell's gap can inflate them. In 16 cells the electronic constant was a median 7% above that of a method in VASP, and the static one 11%.", "electronic_dielectric_constant": 13.2, "static_dielectric_constant": 22.1, "mean_born_charges_e": {"B": 0.86, "C": -0.99, "H": -0.11}}, "run_times": ["r²SCAN+rVV10 relaxation, perturbation theory with a field and Allen–Feldman sums in our DFT code, 4 runs (111 to 112 atoms): 352 to 458 s each on 16 vCPUs (AMD EPYC).", "r²SCAN+rVV10 relaxation, perturbation theory and Allen–Feldman sums in our DFT code, 3 runs (111 atoms): 281 to 461 s each on 16 vCPUs (AMD EPYC)."]}